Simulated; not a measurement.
{"formula": "Y4Mg3Ni2", "space_group": "P2/m", "property": "Bader charges", "method": {"name": "r²SCAN, with Bader's analysis of the density", "program": "our DFT code", "known_error": "In our tests on over 100 crystals, our DFT code's and VASP's mean charges of an element differed by 0.01 e in the median, and by about 0.3 e at most, in perchlorates, where our DFT code's match a calculation with all the electrons."}, "notes": ["Sites are numbered by element in the order of the structure's list, and are given only where an element's atoms differ by 0.05 e or more.", "A Bader charge is not an oxidation state: in a salt it's usually smaller, and in an alloy it also counts how the atoms share the space.", "Our own script averages the atoms' charges, and gives any maximum of the density on a bond between two like atoms of a non-metal or metalloid to those atoms.", "Electrons between the atoms, as in an electride, count as an atom's unless the density has a maximum there."], "structure": {"cell": {"a": 7.494, "b": 3.622, "c": 8.4, "beta": 108.3}, "sites": [["Y", "2m", 0.0907, 0, 0.7228], ["Y", "2m", 0.3934, 0, 0.1735], ["Mg", "1b", 0, 0.5, 0], ["Mg", "2n", 0.2954, 0.5, 0.5011], ["Ni", "2n", 0.3452, 0.5, 0.8928]], "relaxed_in": "r²SCAN", "starting_structure": "a calculated one, made by putting other elements into a structure from the Materials Project or the Crystallography Open Database and relaxing it with the learned potential PET-OMat"}, "values": {"mean_charges_e": {"Y": 1.25, "Mg": -0.18, "Ni": -2.23}, "charges_of_unlike_sites_e": {"Y1": 1.1, "Y2": 1.4, "Mg1": 0.1, "Mg2": -0.32}, "mean_basin_volumes_Å3": {"Y": 20.4, "Mg": 25.6, "Ni": 29.0}}, "ground_state": {"method": "r²SCAN", "program": "our DFT code", "energy_above_hull_meV_per_atom": 0, "magnetic_order": "none"}, "run_times": {"this_property": ["Our DFT code, r²SCAN single point with Bader charges (9 atoms, 420 k-points): 17 s on 16 vCPUs (AMD EPYC)."]}}